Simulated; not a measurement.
{"formula": "Zr7PS12", "space_group": "R-3", "property": "relaxed structure and formation energy", "method": {"name": "r²SCAN", "program": "dft", "known_error": "On compounds other than oxides and halides in our tests, it missed measured formation enthalpies by 0.06 eV per atom and volumes by 1.6% on average. Its competing phases and elements may have used any of our builds. Put on one zero, their energies agreed within 0.13 meV per atom in nine of ten, but about one magnetic run in fifty ended in another state."}, "notes": ["A learned potential took the relaxation's first steps, and DFT finished it. No distortion of lower symmetry was looked for, except any that an order of spins or orbitals brings, so the crystal may be unstable against one.", "The hull is built from a list of measured and predicted phases of these elements, in the same method. Most of those were relaxed by a learned potential and then loosely by DFT, which in a few left the potential's cell as it was.", "In our tests the cohesive energies of 22 transition metals missed by 0.4 eV per atom on average, and a compound carries its elements' errors in proportion.", "The states at the Fermi level are averaged over about 0.1 eV.", "A label such as Zr1 counts that element's sites, in the structure's order.", "Our list of phases has no other structure of this formula, so none was compared."], "values": {"formation_energy_eV_per_atom": -1.703, "energy_above_hull_meV_per_atom": 66, "cohesive_energy_eV_per_atom": 5.64, "band_gap_eV": 0.0, "states_at_fermi_level_per_eV_per_atom": 0.28, "unenhanced_sommerfeld_coefficient_mJ_per_K2_per_mol_of_atoms": 0.65, "density_g_per_cm3": 3.81, "volume_Å3_per_atom": 22.95, "magnetic_order": "none", "dimensions_of_bonding": 3, "is_polar": false, "nearest_neighbours_Å": {"Zr–S": 2.49, "Zr–P": 2.7}, "neighbours": {"Zr1": "6 S at 2.56 Å [ZrS₆ octahedron]", "Zr2": "5 S at 2.49 to 2.60 Å and 1 P at 2.70 Å [ZrS₅P octahedron, angles 87 to 96°]", "P": "6 Zr at 2.70 Å", "S1": "3 Zr (1 at 2.49, 1 at 2.56 and 1 at 2.60 Å)", "S2": "3 Zr (1 at 2.55, 1 at 2.56 and 1 at 2.57 Å)"}, "shortest_distances_of_other_pairs_Å": {"Zr–Zr": 3.59}, "lowest_mixture_of_other_formulas": [{"formula": "ZrS2", "space_group": "P-3m1", "share_of_atoms": 0.9, "formation_energy_eV_per_atom": -1.793, "structure_is_from": "the Materials Project"}, {"formula": "ZrP", "space_group": "P6_3/mmc", "share_of_atoms": 0.1, "formation_energy_eV_per_atom": -1.557, "structure_is_from": "the Materials Project"}], "energy_above_that_mixture_meV_per_atom": 66}, "structure": {"cell": {"a": 13.298, "c": 8.991}, "sites": [["Zr", "3a", 0, 0, 0], ["Zr", "18f", 0.0506, 0.1854, 0.3269], ["P", "3b", 0, 0, 0.5], ["S", "18f", 0.0275, 0.5864, 0.1629], ["S", "18f", 0.0477, 0.1729, 0.83]], "relaxed_in": "r²SCAN", "before_relaxation": {"source": "a calculated one from the Alexandria database", "space_group": "R-3", "cell": {"a": 13.349, "c": 9.007}, "sites": [["Zr", "3a", 0, 0, 0], ["Zr", "18f", 0.0514, 0.1851, 0.3279], ["P", "3b", 0, 0, 0.5], ["S", "18f", 0.027, 0.5868, 0.1632], ["S", "18f", 0.0483, 0.1735, 0.8302]]}}, "notes_on_the_results": {"notes": ["Through its 6 S, Zr1 shares edges with 6 Zr. Through its 1 P and 5 S, Zr2 shares edges with 6 Zr, and corners with 3 Zr (Zr–S/P–Zr 174 to 180°).", "The formation energy is relative to ω-Zr (lower in r²SCAN than its usual form), black P (measured enthalpies usually start from red P or else from white P, which lies higher) and orthorhombic S₈.", "No lower state came from starting with parallel spins.", "Its Fermi level lies about 0.3 eV above a gap of about 0.9 eV, with 1 electron between them for every 20 atoms."]}, "run_times": {"relaxation_and_ground_state": ["The learned potential PET-MAD, first guess at the structure, which DFT may not use (20 atoms): 14 s on 4 vCPUs (AMD EPYC).", "r²SCAN single point, 2 runs (20 atoms): 14 s (80 k-points, light settings) and 16 s (3×3×3 k-mesh, spin-polarised) on 4 vCPUs.", "r²SCAN single point, 3 runs (20 atoms): from 9 s (80 k-points, spin-polarised, light settings) to 13 s (6×6×6 k-mesh) on 16 vCPUs (AMD EPYC), summing to 32 s.", "r²SCAN relaxation (20 atoms, 100 k-points, 6 steps): 17 s on 16 vCPUs (AMD EPYC).", "r²SCAN single point with band energies (20 atoms, 5×5×5 k-mesh, bands at 90 k-points): 19 s on 16 vCPUs (AMD EPYC).", "Together these used 21 vCPU-minutes."]}}